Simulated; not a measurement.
{"property": "XPS core-level shifts at a defect", "host": "Hf₀.₅Zr₀.₅O₂ in hafnia's polar orthorhombic form, with Hf and Zr in alternate (001) planes", "formula": "HfZrO4", "space_group": "Pc", "defect": "N on a site of O next to Ti on a site of Hf", "symbol": "N_O–Ti_Hf(+1)", "charge": 1, "series": ["Core-level shifts of N in Hf₀.₅Zr₀.₅O₂ in hafnia's polar orthorhombic form, with Hf and Zr in alternate (001) planes", "Core-level shifts of Ti in Hf₀.₅Zr₀.₅O₂ in hafnia's polar orthorhombic form, with Hf and Zr in alternate (001) planes", "Core-level shifts of the host's atoms around a guest on a site of O next to Ti on a site of Hf in Hf₀.₅Zr₀.₅O₂ in hafnia's polar orthorhombic form, with Hf and Zr in alternate (001) planes"], "method": "Every value is calculated by DFT, and not measured, in the plane-wave PAW program VASP 6.6.1. The cell has 144 sites, on a lattice from r²SCAN in our DFT code, with one mean-value k-point, a cutoff of 410 eV and the PAW files Hf_sv_GW, N, O, Ti_sv and Zr_sv. The start is the lowest state of this charge in an earlier search of many sites, shapes and spins, in r²SCAN and HSE06. Its relaxation is in the meta-GGA r²SCAN, as a closed shell. That state's bonds, charges and core levels are used to choose at most three atoms, within 5.5 Å of the defect. On that structure, r²SCAN, the screened hybrid HSE06 and the GGA PBEsol give each one's binding energy as the difference of two total energies (ΔSCF), without and with a whole core hole. Its electron leaves the cell, the valence electrons relax, and the atoms and the other core electrons are held. The hole has no spin, and there is no spin–orbit coupling. Such an energy holds a constant of the PAW file, so only its shift is given, from a reference in the same supercell. Our own code aligns each cell with the perfect one by its far atoms' core levels, and takes out the potential of a charged defect's images, as Kumagai and Oba's point charges (Phys. Rev. B 89, 195205) in the crystal's calculated static permittivity. Bader charges are from critic2, with the smooth valence density summed in the whole density's basins, so they can differ from all-electron ones. The warm-ups start from neutral atoms' density, which in a charged cell draws a harmless warning from VASP's mixer (BRMIX).", "definitions": "A positive shift is to a higher binding energy. It's that between two peaks of one sample, with one Fermi level, in the limit of few defects. A defect that moves the Fermi level also moves all the peaks together, which isn't counted. A charged defect's own potential is counted, with no screening by free carriers or by a nearby defect of the other sign. The initial-state part is from the Kohn–Sham core level in the ground state, and the screening part is the rest, which is negative where the electrons screen the hole better than at the reference. The final state is the one that an SCF with a closed shell reached, and there are no satellites, widths or intensities. Few atoms lie beside a dilute defect, so a shift doesn't show that its peak could be seen. A small v is a vacancy.", "lab_check": "This method missed its lab check, whose mark was a mean miss of 25%. On 36 shifts of a host's atom with one or two known bonds changed, r²SCAN's mean miss was 0.63 eV, or 56% of the measured shifts' mean size (59% in HSE06 and 52% in PBEsol). Of the 34 that were measured at 0.3 eV or more, it gave 33 the right sign and 1 almost no shift, but it gave the smaller shift of Si–H in silicon the wrong sign. All are lines of O, C, Si, Ge or As, so no metal's line was checked, and none was measured at a lone defect in a bulk crystal. They are of the same bond at a surface, at an interface or in a film, where its strain, screening and charge differ. Our shift was too large in 13 of the 14 where our defect was charged (mostly O–H), and too small in 15 of the 22 where it was neutral. On 6 shifts between two forms of a guest, mostly in heavily doped or implanted samples, r²SCAN's mean miss was 2.55 eV (89%), with every sign right. Most of that miss is from two shifts in SiO₂ between forms of opposite charge, which it made about 2.5 times too large.", "known_error": "In our tests in r²SCAN, a cell about twice as large moved 35 shifts at 16 charged defects by a mean 0.02 eV (1.5% of their mean size) and at most 0.08, and 12 shifts at 6 neutral ones by a mean 0.04 eV (6%) and at most 0.15, at a deep defect in silicon. A cutoff of 600 eV with harder PAW files for the light elements moved 20 shifts by a mean 0.01 eV (0.7%). Like atoms' core levels in the perfect cells differ by up to 0.04 eV, and mostly by under 0.01, so a shift of under 0.1 eV means little. Searching 61 defects again, with three times the random moves, found a lower state at 7 of their 183 stable charges (4%).", "lines": [{"line": "N 1s", "atom": "N1", "which": "the defect's own N", "neighbours_in_r²SCAN": "1 O at 1.51 Å, 1 Ti at 2.09 Å, 1 Hf at 2.18 Å and 1 Zr at 2.32 Å", "Bader_charge_in_r²SCAN_e": -0.91, "against": "the line of N_O(-1) in the same crystal", "shift_eV": {"r²SCAN": 2.75, "HSE06": 2.81, "PBEsol": 2.61}, "agreement_between_methods": "The three methods agree on the sign. They span 0.20 eV, or 7% of their mean size.", "parts_in_r²SCAN_eV": {"initial_state": 2.63, "screening": 0.12}, "alignment_and_images_included_in_r²SCAN_eV": 0.23, "reference_sites_in_r²SCAN": [{"neighbours": "2 Hf at 2.09 to 2.18 Å, 2 Zr at 2.10 to 2.17 Å and 4 O at 2.57 to 2.69 Å", "Bader_charge_e": -1.66}]}, {"line": "Ti 2p", "atom": "Ti2", "which": "the defect's own Ti", "neighbours_in_r²SCAN": "6 O at 1.92 to 2.18 Å and 1 N at 2.09 Å", "Bader_charge_in_r²SCAN_e": 2.25, "against": "the line of Ti_Hf(0) in the same crystal", "shift_eV": {"r²SCAN": -0.3, "HSE06": -0.42, "PBEsol": -0.25}, "agreement_between_methods": "The three methods agree on the sign. They span 0.17 eV, or 53% of their mean size.", "parts_in_r²SCAN_eV": {"initial_state": -0.28, "screening": -0.02}, "alignment_and_images_included_in_r²SCAN_eV": 0.14, "reference_sites_in_r²SCAN": [{"neighbours": "7 O at 1.87 to 2.41 Å", "Bader_charge_e": 2.32}]}, {"line": "O 1s", "atom": "O3", "which": "the O whose bonds the defect changes most, or one of several such, which is on or near a site of its own, 1.5 Å from the nearest part of the defect", "neighbours_in_r²SCAN": "1 N at 1.51 Å, 1 Ti at 1.92 Å and 1 Zr at 2.24 Å", "Bader_charge_in_r²SCAN_e": -0.88, "against": "the line of O on the same kind of site in the perfect crystal", "shift_eV": {"r²SCAN": 1.98, "HSE06": 2.01, "PBEsol": 1.95}, "shift_from_the_mean_line_of_all_its_sites_eV": {"r²SCAN": 1.76, "HSE06": 1.77, "PBEsol": 1.72}, "agreement_between_methods": "The three methods agree on the sign. They span 0.06 eV, or 3% of their mean size.", "parts_in_r²SCAN_eV": {"initial_state": 2.2, "screening": -0.22}, "alignment_and_images_included_in_r²SCAN_eV": 0.1, "reference_sites_in_r²SCAN": [{"share": 0.25, "neighbours": "2 Hf at 2.12 to 2.24 Å and 2 Zr at 2.15 to 2.26 Å", "Bader_charge_e": -1.34, "shift_from_the_mean_eV": 0.21}, {"share": 0.25, "neighbours": "2 Hf at 2.13 to 2.25 Å and 2 Zr at 2.13 to 2.26 Å", "Bader_charge_e": -1.34, "shift_from_the_mean_eV": 0.23}, {"is_this_atom's": true, "share": 0.25, "neighbours": "2 Hf at 2.04 to 2.13 Å and 1 Zr at 2.17 Å", "Bader_charge_e": -1.32, "shift_from_the_mean_eV": -0.22}, {"share": 0.25, "neighbours": "2 Zr at 2.04 to 2.16 Å and 1 Hf at 2.13 Å", "Bader_charge_e": -1.32, "shift_from_the_mean_eV": -0.22}]}], "structure_in_r²SCAN": {"shape": "One N lies 0.35 Å from a 3-fold site of O, with 1 O at 1.51 Å, 1 Ti at 2.09 Å, 1 Hf at 2.18 Å and 1 Zr at 2.32 Å. One Ti lies on a 7-fold site of Hf, with 6 O at 1.92 to 2.18 Å and 1 N at 2.09 Å. Those two atoms are 2.09 Å apart. Of the host's other atoms, these have drawn apart: O–Hf from 2.14 to 3.14 Å. The site of O that holds N is of kind 3 of 4, which has 2 Hf at 2.04 to 2.14 Å and 1 Zr at 2.17 Å in the perfect crystal.", "largest_force_eV_per_Å": 0.03, "triplet_above_the_closed_shell_at_this_structure_and_k_point_eV": 2.99, "nearest_and_most_shifted_atoms": {"columns": "atom, x, y and z (Å from the defect's middle), Bader charge (e), and initial-state shift (eV; Hf 4f, N 1s, O 1s, Ti 2p and Zr 3d) from its own site in the perfect crystal, or for one of the defect's own atoms from its reference", "rows": ["N1 0.669 0.698 -0.395 -0.91 +2.63", "Ti2 -0.669 -0.698 0.396 +2.25 -0.28", "O3 -0.802 1.000 -0.496 -0.88 +2.20", "O4 -2.054 -1.432 1.577 -1.29 +0.28", "O5 0.308 -1.828 -0.905 -1.29 +0.34", "O6 0.531 -1.818 1.574 -1.30 +0.39", "O7 -0.256 0.479 2.174 -1.28 +0.01", "O8 -2.267 -1.388 -0.911 -1.31 +0.16", "Hf9 1.908 2.346 0.320 +2.62 +0.03", "Zr10 1.540 -0.405 -2.244 +2.64 +0.12", "O11 0.331 3.326 -0.971 -1.33 +0.14", "O12 -0.161 0.595 -3.065 -1.29 +0.06", "O13 3.498 1.200 -0.446 -1.33 +0.30", "Zr14 -0.960 2.299 -2.319 +2.67 +0.11", "O15 2.412 1.300 2.106 -1.32 +0.11", "O16 2.911 -1.399 -0.951 -1.34 +0.10", "O17 -4.138 0.622 -0.406 -1.33 +0.24", "O18 0.544 3.281 -3.521 -1.33 +0.24", "O19 -2.304 3.408 -0.930 -1.35 +0.33"]}, "references": {"N_O(-1)": "One N lies on a 4-fold site of O, with 2 Hf at 2.09 to 2.18 Å, 2 Zr at 2.10 to 2.17 Å and 4 O at 2.57 to 2.69 Å. The site of O that holds N is of kind 1 of 4, which has 2 Hf at 2.12 to 2.24 Å and 2 Zr at 2.15 to 2.26 Å in the perfect crystal.", "Ti_Hf(0)": "One Ti lies on a 7-fold site of Hf, with 7 O at 1.87 to 2.41 Å."}, "primitive_cell_Å": ["0.0000 5.0511 0.0000", "-0.0077 0.0000 5.0781", "5.2654 0.0000 -0.0080"], "supercell_matrix": [[-2, 1, -1], [1, -2, -1], [-1, -2, 1]], "nearest_image_Å": 12.5}, "run_times": ["r²SCAN relaxation in VASP, with core levels and a triplet's single point, 3 runs (144 atoms): 982 to 2,182 s each on 16 vCPUs (AMD EPYC, Intel Xeon).", "r²SCAN relaxation of the perfect cell in VASP, with core levels (144 atoms): 748 s on 16 vCPUs (AMD EPYC).", "r²SCAN single point in VASP, and its Bader charges in critic2, 4 runs (144 atoms): 243 to 400 s each on 16 vCPUs (AMD EPYC, Intel Xeon).", "r²SCAN single points without a core hole and with each, in VASP, from a semilocal warm-up, 4 runs (144 atoms): 450 to 1,071 s each on 16 vCPUs (AMD EPYC, Intel Xeon).", "HSE06 single point without a core hole, in VASP, from a semilocal warm-up, 4 runs (144 atoms): 1,276 to 1,858 s each on 16 vCPUs (AMD EPYC, Intel Xeon).", "HSE06 single point with a core hole, in VASP, from a semilocal warm-up, 9 runs (144 atoms): 953 to 10,528 s each on 16 vCPUs (AMD EPYC, Intel Xeon).", "PBEsol single points without a core hole and with each, in VASP, from a semilocal warm-up, 4 runs (144 atoms): 306 to 760 s each on 16 vCPUs (AMD EPYC).", "PBEsol single point without a core hole, in VASP, from a semilocal warm-up (144 atoms): 122 s on 16 vCPUs (AMD EPYC)."]}